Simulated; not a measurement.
{"formula": "SrGa2Sn2", "space_group": "I4/mmm", "property": "band gap", "method": {"name": "HSE06, without phonons or spin–orbit coupling", "program": "dft", "known_error": "In our tests HSE06 closed several narrow gaps, of up to 0.3 eV, and an optical one of 0.75 eV. A zero can also be false where the real crystal has a lower symmetry."}, "notes": ["The remaining notes are on the crystal's structure and ground state.", "r²SCAN puts grey tin, the reference for Sn, about 0.1 eV per atom too far below white tin, the metal (against the real difference in Mehl et al., arXiv:2010.07168). So a metal's formation energy can be about 0.1 eV too high for each Sn atom, as our fit to measured intermetallics also finds, with a wide scatter. That changes its energy above the hull only where elemental Sn is a competing phase."], "values": {"band_gap_eV": 0.0, "band_gap_with_spin_orbit_eV": null}, "structure": {"cell": {"a": 5.067, "c": 10.401}, "sites": [["Sr", "2a", 0, 0, 0], ["Ga", "4d", 0, 0.5, 0.25], ["Sn", "4e", 0, 0, 0.3618]], "relaxed_in": "r²SCAN", "starting_structure": "a calculated one from the Alexandria database"}, "ground_state": {"method": "r²SCAN", "program": "dft", "energy_above_hull_meV_per_atom": 113, "band_gap_eV": 0.0, "band_gap_with_spin_orbit_eV": 0.0, "magnetic_order": "none"}, "notes_on_the_results": {"notes": ["HSE06 with spin–orbit coupling wasn't run, since so plain a metal would have no gap with it either."]}, "run_times": {"this_property": ["HSE06 single point with band energies (5 atoms, 147 k-points, bands at 10 k-points): 18 s on 16 vCPUs (Intel Xeon)."]}}